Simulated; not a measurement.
{"formula": "Hf2TiSi2", "space_group": "P4/mbm", "property": "plasma frequency and Fermi velocity", "method": {"name": "r²SCAN", "program": "The DFT code and BoltzTraP2 26.3.1", "known_error": "In our tests on 28 metals, its plasma frequencies missed the measured ones by 13% in the median and were mostly too high, most of all in the magnets Fe and FeSn, at 1.7 and 2.6 times the measured."}, "notes": ["BoltzTraP2 interpolated the bands from 165 irreducible k-points. The sums over the Fermi surface are at 300 K, without spin–orbit coupling. The plasma frequency is Drude's, unscreened. All electrons are taken to have one mean free path λ, which isn't calculated. Correlations that make electrons heavier are left out.", "These are the figures of the magnetic order that is given, and can change much with that order."], "caution": "The crystal's structure or ground state is in some doubt; see the notes after the results.", "values": {"plasma_frequency_eV": 2.16, "rms_fermi_velocity_1e5_m_per_s": 3.01, "resistivity_times_mean_free_path_1e-16_ohm_m2": 33.9, "lowest_plasma_frequency_eV": 1.87, "highest_plasma_frequency_eV": 2.3, "resistivity_times_mean_free_path_along_best_axis_1e-16_ohm_m2": 30.6, "resistivity_times_mean_free_path_along_worst_axis_1e-16_ohm_m2": 43.4}, "structure": {"cell": {"a": 6.801, "c": 3.711}, "sites": [["Hf", "4g", 0.1738, 0.6738, 0], ["Ti", "2b", 0, 0, 0.5], ["Si", "4h", 0.3738, 0.8738, 0.5]], "relaxed_in": "r²SCAN", "starting_structure": "a calculated one from the Alexandria database"}, "ground_state": {"method": "r²SCAN", "program": "dft", "energy_above_hull_meV_per_atom": 29, "magnetic_order": "antiferromagnetic"}, "notes_on_the_results": {"notes": ["The plasma frequency is 2.30 eV in the ab plane and 1.87 along c, with a root mean square of 2.16. On their own k-mesh, these sums have 0.34 states per eV and atom at the Fermi level.", "The resistivity times λ is 30.6 × 10⁻¹⁶ Ω m² in the ab plane and 43.4 along c, with a harmonic mean of 33.9.", "The remaining notes are on the crystal's structure and ground state.", "Only some starts reach its moments, and DFT often gives such a metal moments that the real one lacks, so this one's may not be real."]}, "run_times": {"this_property": ["r²SCAN single point with band energies, 5 runs (20 atoms, 250 k-points, spin-polarised): from 26 s (bands at 30 k-points) to 2.3 min (bands at 320 k-points) on 16 vCPUs (AMD EPYC), summing to 7.2 min.", "BoltzTraP2, band interpolation and Boltzmann transport, 3 runs (20 atoms, 20 bands): from 3 s (30 irreducible k-points) to 4 s (165 irreducible k-points) on 4 vCPUs (AMD EPYC), summing to 10 s.", "Together these used 1.9 vCPU-hours."]}}